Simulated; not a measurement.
{"formula": "K3CdB5O10", "space_group": "P2_1/c", "property": "relaxed structure and ground state", "method": {"name": "vdW-DF2", "program": "VASP 6.6.1", "in_general": "The crystal is relaxed with density functional theory in VASP, a plane-wave PAW code, using vdW-DF2, a nonlocal van der Waals functional, with spin. DFT starts from a learned potential's guess (PET-MAD or PET-OMat) where that lies near the starting structure, and from the starting structure too where the guess goes far. A few collinear magnetic orders are tried wherever a moment survives, and the relaxation keeps the starting symmetry unless such an order lowers it. All this is at 0 K, for perfectly ordered crystals, without zero-point energy, spin–orbit coupling or a Hubbard U. VASP gives the energies, forces and stresses, and our own optimiser moves the atoms and the cell, with the stress corrected for the finite cutoff."}, "values": {"volume_Å3_per_atom": 14.44, "density_g_per_cm3": 2.69, "formation_energy_eV_per_atom": -2.46, "band_gap_eV": 3.46, "least_direct_gap_eV": 3.52, "magnetic_order": "none"}, "structure": {"cell": {"a": 7.656, "b": 19.392, "c": 8.505, "beta": 119.64}, "sites": [["K", "4e", 0.131, 0.0766, 0.1451], ["K", "4e", 0.1504, 0.067, 0.6991], ["K", "4e", 0.28, 0.7499, 0.0671], ["Cd", "4e", 0.3755, 0.5956, 0.352], ["B", "4e", 0.0568, 0.1896, 0.3592], ["B", "4e", 0.3026, 0.2156, -0.0009], ["B", "4e", 0.3368, 0.5747, 0.9814], ["B", "4e", 0.3518, 0.571, 0.6956], ["B", "4e", 0.427, 0.1585, 0.5585], ["O", "4e", 0.1009, 0.2392, 0.8993], ["O", "4e", 0.1271, 0.6723, 0.2709], ["O", "4e", 0.2088, 0.1415, 0.4561], ["O", "4e", 0.2598, 0.5474, 0.08], ["O", "4e", 0.2662, 0.5488, 0.8029], ["O", "4e", 0.2962, 0.537, 0.5384], ["O", "4e", 0.331, 0.1469, 0.0136], ["O", "4e", 0.456, 0.235, 0.5728], ["O", "4e", 0.4738, 0.629, 0.041], ["O", "4e", 0.4823, 0.6271, 0.7559]], "relaxed_in": "vdW-DF2", "starting_structure": "a measured one from the Crystallography Open Database", "before_relaxation": {"space_group": "P2_1/c", "cell": {"a": 7.671, "b": 19.177, "c": 8.287, "beta": 120.98}, "sites": [["K", "4e", 0.1346, 0.0781, 0.1411], ["K", "4e", 0.1557, 0.0655, 0.7015], ["K", "4e", 0.2741, 0.7474, 0.0544], ["Cd", "4e", 0.3726, 0.5973, 0.3479], ["B", "4e", 0.0626, 0.1896, 0.3656], ["B", "4e", 0.309, 0.2165, 0.0004], ["B", "4e", 0.3367, 0.5742, 0.9767], ["B", "4e", 0.3502, 0.5694, 0.6865], ["B", "4e", 0.4313, 0.1584, 0.5632], ["O", "4e", 0.108, 0.2398, 0.8995], ["O", "4e", 0.1278, 0.6717, 0.2573], ["O", "4e", 0.213, 0.1415, 0.4584], ["O", "4e", 0.2631, 0.5475, 0.0768], ["O", "4e", 0.2666, 0.5473, 0.794], ["O", "4e", 0.2968, 0.5353, 0.5273], ["O", "4e", 0.3392, 0.1478, 0.0156], ["O", "4e", 0.4624, 0.2343, 0.5782], ["O", "4e", 0.4744, 0.6282, 0.0375], ["O", "4e", 0.4754, 0.6268, 0.7457]]}}, "measured": ["Measured at an unlisted temperature: a = 7.671 Å, b = 19.177 Å, c = 8.287 Å and β = 120.98° (Yu et al., Journal of Solid State Chemistry, 2011; COD 1563216). The relaxed volume is 5.0% larger. In the measured cell, the relaxed fractional coordinates put every atom within 0.12 Å of its measured place."], "notes_on_the_results": {"notes": ["Relaxed K₃CdB₅O₁₀: space group P2_1/c, 76 atoms in the primitive cell, 14.44 Å³ per atom, 2.69 g/cm³", "Neighbours: K1 has 7 O at 2.67 to 3.05 Å [1 more O at 3.55 Å]. K2 has 7 O at 2.73 to 3.23 Å [1 more O at 3.73 Å]. K3 has 8 O (7 at 2.66 to 3.07 and 1 at 3.58 Å) [3 more O at 3.88 to 3.93 Å]. Cd has 4 O at 2.19 to 2.26 Å [CdO₄, with angles of 94 to 121°]. B1, B2, B3 and B4 have 3 O at 1.33 to 1.43 Å. B5 has 4 O (1 at 1.49 and 3 at 1.50 Å). O1 has 2 B at 1.42 Å (121° apart) and 2 K at 3.07 and 3.58 Å. O2 and O6 have 1 B at 1.33 to 1.36 Å, 1 Cd at 2.24 to 2.26 Å (B–O–Cd 113 to 144°) and 3 K at 2.66 to 3.23 Å. O3, O8, O9 and O10 have 2 B at 1.39 to 1.50 Å (124 to 126° apart) and 2 K at 2.72 to 3.05 Å. O4 and O7 have 1 B at 1.35 Å, 1 Cd at 2.19 to 2.23 Å (B–O–Cd 114 to 125°) and 2 K at 2.67 to 2.88 Å. O5 has 2 B at 1.43 Å (121° apart) and 2 K at 2.72 and 3.20 Å. The shortest K–B distance is 3.08 Å, K–Cd 3.52 Å and K–K 3.75 Å.", "Formation energy: −2.460 eV per atom, from bcc K (space group Im-3m), hcp Cd (space group P6_3/mmc), α-rhombohedral B (space group R-3m) and O₂ molecules.", "Magnetism: no moments survive from a start with parallel spins.", "Band gap (vdW-DF2): 3.46 eV, indirect, from a point near k = (0.31, 0, −0.39) to Γ. The least direct gap is 3.52 eV, at Γ. Here k is in the reciprocal axes of the conventional cell."]}, "run_times": {"this_calculation": ["The learned potential PET-MAD, first guess at the structure, which DFT may not use (76 atoms): 24 s on 4 vCPUs (Intel Xeon).", "VASP, vdW-DF2 single point, 2 runs (76 atoms): 20 min (20 k-points) and 30 min (9 k-points, spin-polarised, light settings) on 32 vCPUs.", "The learned potential PET-OMat, finite-difference Hessian to precondition DFT's relaxation (76 atoms): 21 s on 4 vCPUs (Intel Xeon).", "VASP, vdW-DF2 relaxation (76 atoms, 9 k-points, 5 steps): 48 min on 32 vCPUs (AMD EPYC).", "VASP, vdW-DF2 single point with band energies (76 atoms, 10 k-points, bands at 58 k-points): 57 min on 32 vCPUs (AMD EPYC).", "Together these used 82 vCPU-hours."]}}